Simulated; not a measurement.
{"formula": "SrLaAuSe3", "space_group": "P2_1/m", "property": "Mössbauer parameters", "of": {"nucleus": "197Au"}, "method": {"name": "r²SCAN+rVV10", "program": "dft", "known_error": "Those of linear gold(I) were 11 to 38% too small, and those of square-planar gold(III) up to 1.9 mm/s off, most of all where the measured one is near zero."}, "notes": ["Spin–orbit coupling is left out, which can move the gradients at and beside Au. In our tests it moved some heavy elements' by next to nothing, and Bi's in Bi₂Se₃ by over half."], "caution": "The crystal's structure or ground state is in some doubt; see the notes after the results.", "structure": {"cell": {"a": 8.062, "b": 4.226, "c": 10.018, "beta": 103.92}, "sites": [["Sr", "2e", 0.2562, 0.25, 0.2966], ["La", "2e", 0.7035, 0.25, 0.1599], ["Au", "2e", 0.1081, 0.25, 0.586], ["Se", "2e", 0.0323, 0.25, 0.8274], ["Se", "2e", 0.5672, 0.25, 0.8534], ["Se", "2e", 0.7088, 0.25, 0.4618]], "relaxed_in": "r²SCAN+rVV10", "starting_structure": "a calculated one from the Open Quantum Materials Database"}, "values": {"sites": {"Au": {"isomer_shift_mm_per_s": null, "quadrupole_splitting_mm_per_s": 2.18, "Vzz_1e21_V_per_m2": 20.2, "asymmetry": 0.32, "Vzz_axis": "at 75° to its shortest bond (to Se)"}}}, "ground_state": {"method": "r²SCAN+rVV10", "program": "dft", "energy_above_hull_meV_per_atom": 99, "magnetic_order": "none"}, "notes_on_the_results": {"notes": ["The parameters are for atoms at rest. Velocities are for the γ ray of 77.3 keV. The splitting has the sign of eQVzz, for the ground level's tabulated quadrupole moment Q of +547 mb (Stone, IAEA, INDC(NDS)-0833, 2021).", "At Au the isomer shift comes out as −1.14 mm/s.", "By Löwdin's projections in the DFT code, Au's d orbitals hold 9.74 electrons, and dxy + dx²−y² − (dxz + dyz)/2 − dz² is −0.02, with z along the axis of Vzz. These counts move charge from anions to cations, so they compare only between sites with like neighbours, and to about 0.03 electron. A positive imbalance makes Vzz more positive, but uneven p orbitals, which aren't counted, often outweigh it.", "The isomer shift is against a source in Pt, from the density at the nucleus by a straight line that is fitted to the measured shifts of 12 sites. It misses those by nearly a fifth of their range, so the shift isn't given as a value.", "The remaining notes are on the crystal's structure and ground state.", "Started from a learned potential's guess instead, DFT relaxes the crystal into another form, with space group P2_1/m and 27.81 Å³ per atom, which is 4 meV per atom lower.", "In r²SCAN+rVV10, a gap as narrow as this crystal's is often half the real one, or less."]}, "run_times": {"this_property": ["r²SCAN+rVV10 single point with electric field gradients (12 atoms, 120 k-points): 40 s on 4 vCPUs (Intel Xeon).", "r²SCAN+rVV10 single point (12 atoms, 120 k-points): 19 s on 16 vCPUs (Intel Xeon).", "Together these used 7.7 vCPU-minutes."]}}